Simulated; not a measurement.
{"formula": "Lu2Pd2Pb", "space_group": "P4/mbm", "property": "orbital make-up of the electronic states", "method": {"name": "r²SCAN, with Löwdin's projections of the states", "program": "our DFT code", "known_error": "In our tests on 61 crystals, our DFT code and VASP agreed within 0.05 eV on a centre and 1 point on a share nine times in ten, but another choice of orbitals often changes a share by 10 to 60% of itself, and typically moves a centre by 0.1 eV, or by 0.3 for an early metal's d and 0.7 for a metal's p."}, "notes": ["Our DFT code projects the states on free atoms' orbitals, made orthogonal by Löwdin's method, and our own script averages over energy, so counts and shares are approximate.", "A shell's centre is the mean energy of the middle 80% of its filled states, over all its element's atoms, and its marks are the means around their 10% and 90% points. Its count includes its share of the bonds, so a formally empty shell has one too.", "Energies are from the Fermi level, and states are counted down to −12 eV, or −17 for Lu 5d, Pb 6s and Pb 6p. A shell may have gaps between its marks, so its centre is a mean and needn't be a level. Weight in a distant band can pull a mark far out, and the centre too.", "Densities of states are of both spins, and are converged to about 5%, except beside narrow peaks and in dips. Those at the Fermi level are averaged over about 0.1 eV, so beside a steep edge they take in its tail.", "The rest of the states lies in shells that aren't named, such as most elements' outer s, or in no orbital, as between the atoms. Most metals' empty p shells aren't projected on, so their neighbours' counts and shares take in part of that weight.", "The d shell of Lu is wide enough to take in part of the neighbours' states, so its weight in the filled states and at the Fermi level can be too high.", "r²SCAN puts Lu's filled 4f levels too high, so their centre is too shallow.", "These states are calculated without spin–orbit coupling, which would split Lu 4f and Pb 6p."], "structure": {"cell": {"a": 7.763, "c": 3.531}, "sites": [["Lu", "4g", 0.169, 0.669, 0], ["Pd", "4h", 0.3736, 0.8736, 0.5], ["Pb", "2b", 0, 0, 0.5]], "relaxed_in": "r²SCAN", "starting_structure": "a measured one from the Crystallography Open Database"}, "values": {"filled_shells": {"Lu 5d": {"electrons_per_atom": 2.0, "centre_eV": -2.72, "lower_mark_eV": -6.0, "upper_mark_eV": -0.4}, "Lu 4f": {"electrons_per_atom": 14.0, "centre_eV": -5.22, "lower_mark_eV": -5.3, "upper_mark_eV": -5.2}, "Pd 4d": {"electrons_per_atom": 9.3, "centre_eV": -3.49, "lower_mark_eV": -4.5, "upper_mark_eV": -2.3}, "Pb 6s": {"electrons_per_atom": 1.5, "centre_eV": -8.95, "lower_mark_eV": -10.1, "upper_mark_eV": -3.9}, "Pb 6p": {"electrons_per_atom": 2.8, "centre_eV": -2.73, "lower_mark_eV": -5.2, "upper_mark_eV": -0.6}}, "states_at_the_fermi_level_per_eV_per_atom": 0.52, "mean_states_per_eV_per_atom_in_ranges_from_the_fermi_level": {"−1.5 to 0 eV": 0.45, "−0.3 to 0 eV": 0.46, "0 to 0.3 eV": 0.5, "0 to 1.5 eV": 0.42}, "shares_at_the_fermi_level_percent": {"Lu 5d": 52, "Pb 6p": 17, "Pd 4d": 11, "Pb 6s": 1, "the rest": 19}, "states_at_the_fermi_level_per_eV_per_atom_of_its_element": {"Lu 5d": 0.67, "Lu 4f": 0.002, "Pd 4d": 0.14, "Pb 6s": 0.038, "Pb 6p": 0.43}}, "ground_state": {"method": "r²SCAN", "program": "our DFT code", "energy_above_hull_meV_per_atom": 0, "magnetic_order": "none"}, "notes_on_the_results": {"notes": ["Within 1.5 eV of the Fermi level the density of states, per eV and atom and averaged over about 0.1 eV, is highest (0.55) at +0.40 eV. Within 1.5 eV of the Fermi level it is lowest (0.30) at −0.40 eV."]}, "run_times": {"this_property": ["Our DFT code, r²SCAN single point with density of states (10 atoms, 250 k-points, 1,539-point k-mesh for the density of states): 23 s on 16 vCPUs (AMD EPYC)."]}}